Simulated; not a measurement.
{"formula": "MnSb2O6", "space_group": "P-31m", "property": "Mössbauer parameters", "of": {"nucleus": "121Sb"}, "method": {"name": "r²SCAN", "program": "dft", "known_error": "In our tests its isomer shifts missed 16 measured ones by 0.5 mm/s on average, and its quadrupole couplings missed 83 measured ones of various elements, three of them Sb's, by 10% in the median."}, "notes": ["The hyperfine field rests on the calculated magnetic order, leaves out its orbital and dipolar parts, and isn't given as a value. At Sb in Pd₂MnSb it was 15% too large (Phys. Rev. C 13, OSTI 7362589).", "The isomer shift is against InSb, from the density at the nucleus by a straight line that is fitted to measured shifts. In our tests that line put InSb itself at +0.47 mm/s, and not at zero. How well it ranks similar crystals hasn't been tested.", "Spin–orbit coupling is left out, which can move the gradients at and beside Sb. In our tests it moved some heavy elements' by next to nothing, and Bi's in Bi₂Se₃ by over half.", "The gradients are those of the magnetic state, whose order, uneven filling of the orbitals or slight distortion can give a site a gradient or an asymmetry that the structure's symmetry forbids.", "The remaining notes are on the crystal's structure and ground state.", "A real form can lie above another if it is made at high pressure or temperature. DFT can also misrank two forms, as r²SCAN puts rutile above anatase, and hcp Co above bcc.", "In our tests on oxides of divalent Mn or Ni, the gap in r²SCAN with a U was mostly too narrow, by up to 1.8 eV.", "r²SCAN+U can choose the wrong magnetic order, or give one to a crystal that really has none."], "caution": "The crystal's structure or ground state is in some doubt; see the notes after the results.", "values": {"sites": {"Sb": {"isomer_shift_mm_per_s": 7.85, "quadrupole_coupling_mm_per_s": -2.61, "Vzz_1e21_V_per_m2": 5.95, "asymmetry": 0, "Vzz_axis": "along c", "contact_hyperfine_field_T": null}}}, "structure": {"cell": {"a": 5.219, "c": 4.66}, "sites": [["Mn", "1a", 0, 0, 0], ["Sb", "2d", "1/3", "2/3", 0.5], ["O", "6k", 0.3576, 0, 0.2698]], "relaxed_in": "r²SCAN+U (U = 1.7 eV on Mn)", "starting_structure": "a measured one from the Crystallography Open Database"}, "ground_state": {"method": "r²SCAN+U", "program": "dft", "energy_above_hull_meV_per_atom": 27, "magnetic_order": "antiferromagnetic"}, "notes_on_the_results": {"notes": ["The parameters are for atoms at rest. They are calculated without the U, on the structure and in the magnetic order that r²SCAN+U gave. The coupling is eQVzz, for a tabulated quadrupole moment Q of −543 mb (Stone, IAEA, INDC(NDS)-0833, 2021).", "At Sb the calculation gives a contact hyperfine field of zero.", "By Löwdin's projections, Sb's valence shell holds 1.00 s and 1.76 p electrons, of which the p orbital along the axis of Vzz holds 0.58 electrons, and the two across it 0.59 each on average. These counts move charge from anions to cations, so they compare only between sites with like neighbours, and to about 0.03 electron. So small an imbalance says little about the gradient. In a few test crystals an s electron was worth about −19 mm/s of shift, and a p electron +1.", "The remaining notes are on the crystal's structure and ground state.", "The crystal lies 27 meV per atom above another structure of this formula, a measured one (COD 1530956) in space group P321.", "In rougher runs, whose k-points may differ, another magnetic order has nearly the lowest one's energy, and a gap in r²SCAN+U that is about 0.3 eV narrower."]}, "run_times": {"this_property": ["r²SCAN single point (18 atoms, 48 k-points, spin-polarised): 10 s on 4 vCPUs (AMD EPYC).", "r²SCAN single point, 2 runs (18 atoms, 196 k-points, spin-polarised): 14 s each on 16 vCPUs (AMD EPYC).", "r²SCAN single point with electric field gradients (18 atoms, 196 k-points, spin-polarised): 11 s on 16 vCPUs (AMD EPYC).", "Together these used 11 vCPU-minutes."]}}